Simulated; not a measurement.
{"formula": "Mg5Zn2Sn", "space_group": "I4/mcm", "property": "Mössbauer parameters", "of": {"nucleus": "119Sn"}, "method": {"name": "r²SCAN", "program": "dft", "known_error": "In our tests its isomer shifts missed 27 measured ones by 0.12 mm/s on average, and its splittings were typically a quarter off, and too large for tin(II)."}, "notes": ["The parameters are for atoms at rest. Velocities are for the γ ray of 23.87 keV. The splitting has the sign of eQVzz, for the excited level's tabulated quadrupole moment Q of −132 mb (Stone, IAEA, INDC(NDS)-0833, 2021).", "The isomer shift is against CaSnO₃ or SnO₂, from the density at the nucleus by a straight line that is fitted to the measured shifts of 27 sites. How well it ranks similar crystals hasn't been tested.", "Spin–orbit coupling is left out, which can move the gradients at and beside Sn. In our tests it moved some heavy elements' by next to nothing, and Bi's in Bi₂Se₃ by over half."], "values": {"sites": {"Sn": {"isomer_shift_mm_per_s": 2.08, "quadrupole_splitting_mm_per_s": -0.51, "Vzz_1e21_V_per_m2": 6.11, "asymmetry": 0, "Vzz_axis": "along c"}}}, "structure": {"cell": {"a": 7.028, "c": 13.538}, "sites": [["Mg", "4c", 0, 0, 0], ["Mg", "16l", 0.1672, 0.6672, 0.1411], ["Zn", "8h", 0.3748, 0.8748, 0], ["Sn", "4a", 0, 0, 0.25]], "relaxed_in": "r²SCAN", "starting_structure": "a calculated one from the Alexandria database"}, "ground_state": {"method": "r²SCAN", "program": "dft", "energy_above_hull_meV_per_atom": 74, "magnetic_order": "none"}, "notes_on_the_results": {"notes": ["By Löwdin's projections, Sn's valence shell holds 1.79 s and 4.36 p electrons, of which the p orbital along the axis of Vzz holds 1.40 electrons, and the two across it 1.48 each on average. These counts move charge from anions to cations, so they compare only between sites with like neighbours, and to about 0.03 electron. In our tests an imbalance of under 0.2 electron followed the gradient poorly. In a few test crystals an s electron was worth about +3.6 mm/s of shift, and a p electron −0.4."]}, "run_times": {"this_property": ["r²SCAN single point with electric field gradients (16 atoms, 600 k-points): 13 s on 16 vCPUs (AMD EPYC).", "r²SCAN single point with electric field gradients (16 atoms, 245 k-points): 34 s on 4 vCPUs (Intel Xeon).", "r²SCAN single point (16 atoms, 245 k-points): 50 s on 4 vCPUs (Intel Xeon).", "Together these used 9.1 vCPU-minutes."]}}